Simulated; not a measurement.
{"formula": "BaPdPtGa2", "space_group": "I-4m2", "property": "electric field gradients and quadrupole couplings", "method": {"name": "r²SCAN", "program": "our DFT code", "known_error": "These runs use's own PAW data, which differ from the ground state's."}, "notes": ["The gradients are for atoms at rest. Vzz is the tensor's principal value of largest size. A coupling is the size of eQVzz/h, for the isotope's tabulated quadrupole moment Q (Stone, IAEA, INDC(NDS)-0833, 2021).", "Spin–orbit coupling is left out, which can move the gradients at and beside Pt. In our tests it moved some heavy elements' by next to nothing, and Bi's in Bi₂Se₃ by over half.", "We haven't compared a gradient at Pt with measurement, so the known error doesn't cover it."], "caution": "Some of these results are doubtful; see the notes after them.", "values": {"sites": {"Ba": {"Vzz_1e21_V_per_m2": -14.2, "asymmetry": 0.0, "isotope": "137Ba", "quadrupole_coupling_size_MHz": 81.0, "highest_NQR_line_MHz": 40.5}, "Pd": {"Vzz_1e21_V_per_m2": 5.07, "asymmetry": 0.0, "isotope": "105Pd", "quadrupole_coupling_size_MHz": 80.8, "highest_NQR_line_MHz": 24.3}, "Pt": {"Vzz_1e21_V_per_m2": 2.98, "asymmetry": 0.0, "Vzz_axis": "along c"}, "Ga": {"Vzz_1e21_V_per_m2": -3.66, "asymmetry": 0.63, "isotope": "69Ga", "quadrupole_coupling_size_MHz": 15.1, "highest_NQR_line_MHz": 8.06}}}, "structure": {"cell": {"a": 4.429, "c": 11.175}, "sites": [["Ba", "2a", 0, 0, 0], ["Pd", "2c", 0, 0.5, 0.25], ["Pt", "2d", 0, 0.5, 0.75], ["Ga", "4e", 0, 0, 0.356]], "relaxed_in": "r²SCAN", "starting_structure": "a calculated one from the Alexandria database"}, "ground_state": {"method": "r²SCAN", "program": "our DFT code", "energy_above_hull_meV_per_atom": 47, "magnetic_order": "none"}, "notes_on_the_results": {"notes": ["By Löwdin's projections in our DFT code, Pt's d orbitals hold 9.02 electrons, and dxy + dx²−y² − (dxz + dyz)/2 − dz² is −0.12, with z along the axis of Vzz. These counts move charge from anions to cations, so they compare only between sites with like neighbours, and to about 0.03 electron. A positive imbalance makes Vzz more positive, but uneven p orbitals, which aren't counted, often outweigh it.", "The gradient at Pd and Pt is what is left of large parts that cancel. In our repeats of gradients over 0.3 × 10²¹ V/m² that passed our other checks, our DFT code's and VASP's sizes differed by over a quarter at 3 of 36 sites of Pd.", "At Ba, Pd and Ga, a coarser mesh of k-points may change the gradient by up to a quarter, or by 0.04 × 10²¹ V/m² where it is small."]}, "run_times": {"this_property": ["Our DFT code, r²SCAN single point with electric field gradients (5 atoms, 4,000 k-points): 95 s on 4 vCPUs (Intel Xeon).", "Our DFT code, r²SCAN single point with electric field gradients on a coarser k-mesh as a check (5 atoms, 1,600 k-points): 22 s on 4 vCPUs (Intel Xeon).", "Our DFT code, r²SCAN single point (5 atoms, 864 k-points): 43 s on 4 vCPUs (Intel Xeon).", "Together these used 11 vCPU-minutes."]}}